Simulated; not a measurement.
{"material": "amorphous Sb₅₀S₅₀", "family": "infrared chalcogenide glasses", "design": {"base": "Sb", "second": "S", "second_percent": 50, "third": null, "third_percent": 0, "fourth": null, "fourth_percent": 0}, "nominal_atomic_percent": {"S": 50.0, "Sb": 50.0}, "method": "One cell of this glass, which learned potentials quenched from the melt and DFT then relaxed. One cell's values scatter about the glass's. The melts were cooled under a load, which was chosen to bring six trial glasses near their measured densities. So fast a quench leaves more disorder than a real glass has, and the composition may really crystallise or unmix. VASP then calculated the cells in r²SCAN+rVV10 at one k-point, without spin. A cell counts as relaxed if no force is over 0.15 eV/Å. A learned potential proposes how the ions follow a strain or a field, and directions in which it slides are pinned. That can leave one cell's modulus a fifth too high. The moduli are Voigt's averages, an upper bound. Neighbours are counted within 0.4 Å of the sum of their covalent radii but not across four-membered rings, and their means are over the atoms. The mean bond length averages each kind of bond's median. The formation energy is from the elements' crystals and molecules, whose runs had their own cutoff and k-meshes, with no correction. The electrons' responses are plain r²SCAN's. The spectrum is of independent electrons on a finer mesh, with the empty bands raised by HSE06's shift. Tauc's line is fitted where α is 100,000 to 400,000 per cm. The index is at 1550 nm, from that spectrum alone. The index leaves out the defects' absorption, below the Tauc gap or under 0.25 eV in r²SCAN. A nearly gapless cell's index can be a fifth from the others'.", "check_against_measurements": {"summary": "Against measurements on chalcogenide films and glasses, this method's mean error, and its root-mean-square error in a change, were: density 3% low and 4% (32 cases, and 1 with no value); Young's modulus 14% low and 20% (32 cases); index 7% high and 11% (18 cases); dielectric constant κ 4% high and 24% (8 cases, and 2 with no value); Tauc gap 22% low and 29% (27 cases). Over amorphous materials of all sorts, they were 1% high and 2% for 50 bond lengths, and 1% high and 13% for 53 coordination numbers. Between like materials the Tauc gap did no better than predicting no change. There were too few cases to judge dielectric constant κ. No formation energy or thermal conductivity was compared.", "properties": {"density": {"bar": "met", "least_change_taken_as_resolved": "10%"}, "Young's modulus": {"bar": "missed, with an error in a change of 20%, against a bar of 13% and 44% for predicting no change", "least_change_taken_as_resolved": "22%"}, "refractive index": {"bar": "missed, with an error in a change of 11%, against a bar of 3.5% and 22% for predicting no change", "least_change_taken_as_resolved": "13%"}, "mean bond length": {"bar": "missed, with an error in a change of 2.7% among films, against a bar of 2% and 22% for predicting no change", "least_change_taken_as_resolved": "4%"}, "mean coordination number": {"bar": "missed, with an error in a change of 13% (15% among films), against a bar of 10% and 69% for predicting no change", "least_change_taken_as_resolved": "17%"}}, "failed": {"Tauc gap, between like materials": "an error in a change of 29%, against a bar of 9% and 24% for predicting no change"}}, "atoms_in_the_cell": {"S": 50, "Sb": 50}, "density_g_per_cm3": 4.404, "youngs_modulus_gpa": 18.761, "mean_coordination": 2.58, "mean_bond_length_angstrom": 2.575, "formation_energy_ev_per_atom": -0.14, "bulk_modulus_gpa": 16.008, "shear_modulus_gpa": 7.19, "failures": [], "structure_from_the_learned_potential": {"cubic_cell_side_angstrom": 14.075, "positions_angstrom": {"S": [[6.743, 5.034, 1.137], [7.856, 9.659, 3.719], [5.498, 0.506, 4.055], [2.749, 12.728, 1.123], [9.287, 13.38, 12.656], [11.865, 10.541, 12.19], [12.557, 4.529, 5.011], [9.495, 12.06, 1.836], [1.609, 1.612, 10.66], [9.538, 6.477, 4.055], [12.388, 0.808, 2.69], [1.468, 13.953, 4.504], [4.756, 6.14, 11.987], [0.583, 5.939, 10.989], [10.233, 7.507, 11.745], [3.845, 5.206, 3.696], [4.706, 5.988, 7.942], [4.602, 11.278, 9.405], [5.502, 3.247, 6.287], [13.905, 9.884, 0.989], [12.411, 1.206, 13.0], [4.035, 2.364, 1.426], [6.963, 0.428, 0.73], [10.476, 10.189, 8.932], [1.406, 10.165, 3.694], [1.623, 6.89, 0.112], [12.751, 6.67, 2.392], [11.786, 0.821, 6.379], [10.376, 8.692, 0.895], [7.631, 6.704, 9.948], [9.594, 3.472, 13.746], [12.32, 11.881, 4.988], [0.889, 3.238, 2.566], [12.825, 3.277, 9.272], [1.958, 13.266, 7.952], [7.07, 8.099, 13.172], [6.187, 10.961, 0.759], [4.886, 0.951, 9.212], [7.888, 12.648, 9.568], [4.986, 13.352, 12.38], [1.496, 2.717, 6.772], [8.301, 5.321, 7.075], [8.736, 12.582, 6.149], [8.935, 1.694, 8.348], [4.87, 11.03, 4.707], [3.017, 8.304, 6.085], [13.443, 12.812, 10.419], [0.537, 6.032, 7.496], [4.892, 7.79, 1.985], [5.382, 2.705, 12.578]], "Sb": [[7.553, 5.042, 4.745], [12.361, 8.688, 9.597], [1.13, 4.172, 9.145], [6.321, 2.108, 2.378], [1.309, 4.735, 12.994], [3.771, 3.999, 11.284], [0.858, 12.328, 2.613], [5.847, 8.772, 4.94], [3.223, 13.47, 10.249], [9.586, 9.668, 12.835], [0.276, 6.062, 4.188], [3.015, 0.9, 6.454], [7.202, 11.895, 2.814], [9.759, 8.927, 6.974], [1.938, 7.927, 8.32], [9.863, 13.367, 8.17], [6.944, 9.363, 7.519], [6.436, 4.293, 8.354], [6.904, 1.18, 5.988], [0.094, 0.615, 9.031], [11.63, 4.716, 10.887], [3.792, 9.398, 12.682], [7.292, 7.498, 1.5], [5.824, 11.136, 11.629], [9.433, 0.327, 0.809], [10.448, 2.931, 6.818], [6.395, 12.197, 7.676], [2.591, 10.711, 5.746], [11.008, 9.874, 4.447], [0.074, 10.032, 7.776], [4.274, 5.454, 1.283], [11.581, 6.945, 13.739], [11.09, 4.916, 3.003], [14.065, 8.481, 13.028], [13.093, 8.329, 5.698], [12.611, 11.796, 0.077], [3.072, 2.885, 3.642], [12.093, 3.585, 13.594], [10.815, 13.743, 4.325], [5.453, 7.725, 9.529], [9.224, 3.079, 11.304], [11.614, 6.733, 7.568], [10.785, 0.67, 11.256], [13.82, 1.876, 4.365], [6.44, 0.944, 11.157], [8.977, 2.52, 4.355], [1.53, 10.416, 11.301], [3.813, 10.432, 1.305], [7.208, 5.801, 12.258], [0.765, 12.856, 12.547]]}}, "structure_relaxed_by_dft": {"cubic_cell_side_angstrom": 14.26, "positions_angstrom": {"S": [[6.72, 5.089, 1.011], [7.941, 9.871, 3.683], [5.67, 0.581, 4.148], [2.518, 12.853, 1.155], [9.43, 13.407, 12.91], [12.206, 10.588, 12.355], [13.356, 4.802, 5.24], [9.56, 12.189, 1.891], [1.35, 2.317, 10.294], [10.063, 6.448, 4.148], [12.587, 0.416, 2.776], [1.467, 13.923, 4.595], [4.805, 6.298, 12.049], [0.306, 5.838, 10.677], [10.436, 7.516, 12.071], [3.87, 5.053, 3.631], [5.281, 6.443, 7.536], [4.636, 11.638, 9.641], [5.685, 3.445, 6.238], [0.256, 9.783, 0.735], [12.337, 1.293, 13.19], [4.239, 2.333, 1.411], [7.102, 0.428, 0.77], [10.536, 10.021, 8.958], [1.449, 10.323, 3.921], [1.587, 6.688, 13.933], [13.129, 7.005, 2.464], [11.896, 0.589, 6.47], [10.6, 8.987, 0.949], [7.835, 7.111, 10.024], [9.547, 3.479, 14.178], [12.296, 11.788, 5.327], [0.955, 2.776, 2.474], [12.198, 2.889, 9.76], [1.873, 13.482, 8.242], [7.108, 8.312, 13.375], [6.126, 11.146, 0.744], [5.034, 1.269, 9.083], [7.855, 13.065, 9.733], [4.949, 13.537, 12.591], [1.64, 2.562, 6.668], [8.755, 5.109, 7.189], [8.633, 12.913, 6.264], [9.107, 1.754, 8.386], [4.962, 11.405, 4.778], [3.311, 8.781, 6.332], [13.526, 13.303, 10.838], [1.61, 6.018, 7.183], [4.761, 7.779, 1.943], [4.668, 2.626, 12.557]], "Sb": [[8.067, 5.104, 4.807], [12.494, 8.721, 9.783], [0.078, 4.095, 8.896], [6.493, 2.132, 2.424], [1.301, 4.626, 12.611], [3.806, 4.295, 11.004], [0.681, 12.419, 2.828], [5.997, 9.169, 5.097], [3.095, 13.418, 10.572], [9.858, 9.709, 12.963], [0.861, 6.491, 4.778], [3.29, 0.929, 7.046], [7.244, 12.086, 2.795], [9.849, 8.513, 7.12], [2.144, 8.055, 8.418], [9.878, 13.578, 8.262], [7.263, 9.924, 7.573], [6.584, 4.502, 8.275], [7.086, 1.321, 6.067], [14.183, 0.652, 9.167], [11.285, 4.689, 11.129], [3.693, 9.716, 12.776], [7.154, 7.517, 1.494], [5.908, 11.36, 11.926], [9.57, 0.23, 0.831], [10.716, 2.817, 6.831], [6.338, 12.659, 7.855], [2.691, 11.117, 5.854], [11.162, 9.684, 4.666], [0.108, 10.083, 7.984], [4.24, 5.387, 1.209], [11.804, 7.027, 0.072], [11.931, 5.078, 3.203], [14.105, 8.326, 13.028], [13.293, 8.329, 6.048], [12.912, 11.606, 0.206], [3.14, 2.686, 3.619], [12.005, 3.632, 13.827], [10.942, 13.685, 4.443], [5.746, 8.133, 9.286], [8.997, 3.026, 11.796], [12.053, 6.56, 7.92], [10.71, 0.694, 11.449], [14.087, 1.613, 4.364], [6.149, 1.107, 11.268], [9.207, 2.468, 4.354], [1.577, 11.143, 11.521], [3.722, 10.612, 1.259], [7.267, 6.129, 12.245], [0.652, 13.331, 13.101]]}}, "run_times": ["melt and quench on a learned NEP in LAMMPS, and an anneal on PET-MAD-S 1.6, 6 runs (100 atoms): 814 to 1,102 s each on 4 vCPUs (AMD EPYC, Intel Xeon).", "r²SCAN+rVV10 relaxation in VASP, 6 runs (100 atoms): 351 to 1,582 s each on 16 vCPUs (AMD EPYC, Intel Xeon).", "r²SCAN response to a field in VASP, 2 runs (100 atoms): 2,236 to 2,922 s each on 16 vCPUs (AMD EPYC, Intel Xeon).", "r²SCAN+rVV10 force constants in VASP (100 atoms): 674 s on 16 vCPUs (AMD EPYC).", "r²SCAN+rVV10 elastic constants in VASP, 6 runs (100 atoms): 563 to 1,477 s each on 16 vCPUs (AMD EPYC, Intel Xeon).", "HSE06 levels in VASP, 4 runs (100 atoms): 160 to 279 s each on 16 vCPUs (AMD EPYC, Intel Xeon).", "r²SCAN optical spectrum in VASP, 4 runs (100 atoms): 422 to 611 s each on 16 vCPUs (AMD EPYC, Intel Xeon).", "r²SCAN response to a field in VASP, with no result, 2 runs: 4,004 to 4,730 s each on 16 vCPUs (AMD EPYC)."]}